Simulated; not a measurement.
{"formula": "Y3IrCu3", "space_group": "C2/m", "property": "electric field gradients and quadrupole couplings", "method": {"name": "r²SCAN", "program": "dft", "known_error": "These runs use's own PAW data, which differ from the ground state's."}, "notes": ["The gradients are for atoms at rest. Vzz is the tensor's principal value of largest size. A coupling is the size of eQVzz/h, for the isotope's tabulated quadrupole moment Q (Stone, IAEA, INDC(NDS)-0833, 2021). A site's number counts its element's sites in the structure's order.", "Spin–orbit coupling is left out, which can move the gradients at and beside Ir. In our tests it moved some heavy elements' by next to nothing, and Bi's in Bi₂Se₃ by over half."], "structure": {"cell": {"a": 9.984, "b": 3.98, "c": 14.917, "beta": 106.38}, "sites": [["Y", "4i", 0.0362, 0, 0.3901], ["Y", "4i", 0.1073, 0, 0.9238], ["Y", "4i", 0.2479, 0, 0.2389], ["Ir", "4i", 0.2637, 0, 0.6246], ["Cu", "4i", 0.3625, 0, 0.4657], ["Cu", "4i", 0.3999, 0, 0.9243], ["Cu", "4i", 0.4668, 0, 0.7735]], "relaxed_in": "r²SCAN", "starting_structure": "a calculated one from the Alexandria database"}, "values": {"sites": {"Y1": {"Vzz_1e21_V_per_m2": 4.72, "asymmetry": 0.79}, "Y2": {"Vzz_1e21_V_per_m2": 3.44, "asymmetry": 0.76}, "Y3": {"Vzz_1e21_V_per_m2": 5.16, "asymmetry": 0.19}, "Ir": {"Vzz_1e21_V_per_m2": -19.4, "asymmetry": 0.58, "Vzz_axis": "towards a neighbouring Cu", "isotope": "191Ir", "quadrupole_coupling_size_MHz": 382, "highest_NQR_line_MHz": 202}, "Cu1": {"Vzz_1e21_V_per_m2": 1.93, "asymmetry": 0.13, "isotope": "63Cu", "quadrupole_coupling_size_MHz": 10.2, "highest_NQR_line_MHz": 5.13}, "Cu2": {"Vzz_1e21_V_per_m2": -5.01, "asymmetry": 0.09, "isotope": "63Cu", "quadrupole_coupling_size_MHz": 26.6, "highest_NQR_line_MHz": 13.3}, "Cu3": {"Vzz_1e21_V_per_m2": -7.18, "asymmetry": 0.07, "isotope": "63Cu", "quadrupole_coupling_size_MHz": 38.2, "highest_NQR_line_MHz": 19.1}}}, "ground_state": {"method": "r²SCAN", "program": "dft", "energy_above_hull_meV_per_atom": 81, "magnetic_order": "none"}, "notes_on_the_results": {"notes": ["By Löwdin's projections in the DFT code, Ir's d orbitals hold 8.29 electrons, and dxy + dx²−y² − (dxz + dyz)/2 − dz² is +0.04, with z along the axis of Vzz. These counts move charge from anions to cations, so they compare only between sites with like neighbours, and to about 0.03 electron. A positive imbalance makes Vzz more positive, but uneven p orbitals, which aren't counted, often outweigh it.", "The gradient at Ir is less sure than the known error says.", "At Y1, Y2, Y3, Cu1, Cu2 and Cu3, a coarser mesh of k-points may change the gradient by up to a quarter, or by 0.04 × 10²¹ V/m² where it is small."]}, "run_times": {"this_property": ["r²SCAN single point with electric field gradients (14 atoms, 800 k-points): 77 s on 16 vCPUs (Intel Xeon).", "r²SCAN single point with electric field gradients on a coarser k-mesh as a check (14 atoms, 400 k-points): 3.6 min on 4 vCPUs (Intel Xeon).", "r²SCAN single point (14 atoms, 400 k-points): 68 s on 16 vCPUs (Intel Xeon).", "Together these used 53 vCPU-minutes."]}}